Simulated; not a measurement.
{"formula": "KTaS5", "space_group": "P2_1/c", "property": "doping limits", "method": {"name": "r²SCAN supercells of the charged native defects, at one k-point, corrected for their size, and set against HSE06's band edges", "program": "VASP 6.6.1, with our DFT code for the band edges and the permittivity, and pydefect 0.10.1 for the correction", "known_error": "Where two crystals' limits differed by 0.75 eV or more, the one with the lower value had reached the higher measured carrier density in 26 of 26 p-type pairs, mostly against three oxides, and 36 of 47 n-type ones, and in wide gaps the limits can be too hopeful by 0.7 eV or more."}, "notes": ["A limit is the Fermi level at which the first of these native defects costs nothing, and says nothing of whether a dopant dissolves or is shallow.", "The remaining notes are on the crystal's structure and ground state.", "The gap in r²SCAN is typically 20 to 30% too narrow, by our tests."], "values": {"host_band_gap_eV": 2.42, "p_type_limit_above_valence_band_eV": null, "n_type_limit_below_conduction_band_eV": 0.85, "growth_for_these_limits": "the best for each doping"}, "structure": {"cell": {"a": 15.388, "b": 6.466, "c": 15.615, "beta": 120.47}, "sites": [["K", "4e", 0.1493, 0.1392, 0.0852], ["K", "4e", 0.3496, 0.6371, 0.9323], ["Ta", "4e", 0.0362, 0.0659, 0.7444], ["Ta", "4e", 0.4649, 0.5815, 0.7084], ["S", "4e", 0.0402, 0.6508, 0.3775], ["S", "4e", 0.0572, 0.5966, 0.1094], ["S", "4e", 0.1112, 0.7308, 0.7378], ["S", "4e", 0.1237, 0.1622, 0.3751], ["S", "4e", 0.2046, 0.2167, 0.8128], ["S", "4e", 0.297, 0.7385, 0.6056], ["S", "4e", 0.3754, 0.6464, 0.2496], ["S", "4e", 0.3885, 0.2471, 0.6263], ["S", "4e", 0.4453, 0.083, 0.0538], ["S", "4e", 0.4594, 0.1342, 0.3372]], "relaxed_in": "r²SCAN", "starting_structure": "a measured one from the Crystallography Open Database"}, "ground_state": {"method": "r²SCAN", "program": "our DFT code", "energy_above_hull_meV_per_atom": 0, "magnetic_order": "none"}, "notes_on_the_results": {"notes": ["The limits are from vacancies of K, Ta and S; the vacancy of a whole S₂ group; interstitial K, Ta and S; the antisites K on Ta, K on S, Ta on K, Ta on S, S on K and S on Ta. Of the sites of S, only three were calculated. Net charges are in brackets, with any spin. The elements' usual charges are no guide here, so each is taken with its electrons paired at growing charges of both signs, up to one that is too great for it, and beyond 4 only as far as its ions' full charges lead. One that involves only K keeps its usual charge, though. Unpaired electrons are tried where one of those states has a level for them. A listed state needn't be the defect's stable one anywhere in the gap, and at a high charge may include carriers that the host traps beside it. A defect that rebuilds its bonds in a way that wasn't calculated may cost less, which would make a limit too hopeful. No group was calculated as an interstitial. The supercell has 112 atoms, and its images lie 12.9 Å apart. There, at one mean-value k-point, away from Γ, VASP relaxed 242 defect structures with PBEsol, and then, with r²SCAN, each defect's best at each charge that it held. A relaxation stops, often at its first step in the second functional, once it is predicted to gain under 4 meV more in the first or 8 meV in the second, and that gain is counted. One that runs out of steps may have up to 50 meV left. The size correction (after Kumagai and Oba) uses a static permittivity taken as 6.7 to 13.0 by axis. In our DFT code's perturbation theory with r²SCAN a polar vibration is too near zero in frequency to fix the permittivity, and that vibration is taken as real and very soft.", "Aligned by the mean electrostatic potential, HSE06's valence-band top lies 0.37 eV below r²SCAN's, and its conduction-band bottom 0.26 eV above r²SCAN's, whose gap is 1.79 eV with the supercell's settings. These values leave out spin–orbit coupling, which hardly changes the ground state's gap. HSE06 can make a gap this wide too narrow, and both limits too hopeful. In our tests the limits were up to 0.7 eV too hopeful in main-group oxides and nitrides, and the gaps fell shortest in salts, while those of titanates and a tantalate were about right. The chemical potentials are bounded by the crystal's competing phases, calculated in our DFT code with r²SCAN at 0 K. Any lower form of its own formula is ignored.", "p-type limit: not settled, since the whole cell rearranged around one form of Ta on K (4+), one form of Ta on S (5+) and Ta on S (7+), which might pin first. The structures that did settle put it at −0.18 eV or more, counted from the valence-band top into the gap. Only with the Fermi level at that value would interstitial S (2+) cost nothing. This is with chemical potentials, counted from the elements at 0 K, of −2.71 eV for K, −3.72 eV for Ta and −0.05 eV for S, in equilibrium with solid K₃Ta₂S₁₁ from the Materials Project and solid KTaS₃ from our own calculations. The limit depends on how stable solid KTaS₃ really is, for which only a predicted structure was used.", "In that growth, with the Fermi level at the valence-band top, the formation energies, in the order in which the donors would pin it, are 0.36 eV for interstitial S (2+), 0.57 eV for the S₂ vacancy (2+), 0.34 eV for K on S (+), 2.42 eV for Ta on S (5+), 2.00 eV for Ta on S (4+, spin 1/2), 1.80 eV for Ta on S (3+), 0.65 eV for interstitial K (+), 0.67 eV for interstitial S (+, spin 1/2), 2.94 eV for Ta on K (4+), 3.03 eV for interstitial Ta (4+, spin 1/2), 0.82 eV for S on K (+), 2.48 eV for Ta on K (3+, spin 1/2), 4.14 eV for interstitial Ta (5+), 2.55 eV for interstitial Ta (3+), 1.79 eV for S on Ta (2+, spin 1/2), 1.93 eV for Ta on K (2+), 2.33 eV for Ta on S (2+, spin 1/2), 1.18 eV for the Ta vacancy (+), 1.19 eV for the S₂ vacancy (+, spin 1/2), 2.48 eV for interstitial Ta (2+, spin 1/2), 1.79 eV for S on Ta (+), 3.58 eV for K on Ta (2+, spin 1), 2.19 eV for interstitial Ta (+), 2.53 eV for Ta on S (+), 2.66 eV for Ta on K (+, spin 1/2) and 3.30 eV for K on Ta (+, spin 1/2). Where a defect costs more at a greater charge, by these energies it never takes that charge with the Fermi level in the gap. Interstitial S (2+) has 2 S at 2.09 Å.", "n-type limit: 0.85 eV, counted from the conduction-band bottom into the gap. With the Fermi level there, the K vacancy (−) costs nothing. This is in the same growth. The limit depends on how stable solid KTaS₃ really is, for which only a predicted structure was used.", "In that growth, with the Fermi level at the conduction-band bottom, the formation energies, in the order in which the acceptors would pin it, are −0.85 eV for the K vacancy (−), −0.63 eV for the S₂ vacancy (2−), −0.36 eV for the S vacancy (2−), −0.63 eV for the S vacancy (4−), −0.58 eV for the S₂ vacancy (4−), −0.13 eV for S on K (2−, spin 1/2), −0.16 eV for S on K (3−), −0.01 eV for the S vacancy (5−, spin 1/2), 0.11 eV for the S vacancy (−, spin 1/2), 0.16 eV for the S₂ vacancy (−, spin 1/2), 0.19 eV for S on K (−), 1.10 eV for S on Ta (5−), 0.96 eV for S on Ta (4−, spin 1/2), 0.48 eV for interstitial S (2−), 0.77 eV for the Ta vacancy (3−), 0.91 eV for K on S (3−), 1.24 eV for K on S (4−, spin 1/2), 0.93 eV for S on Ta (3−), 1.44 eV for Ta on K (4−), 2.20 eV for S on Ta (6−, spin 1/2), 1.51 eV for the Ta vacancy (4−, spin 1/2), 2.85 eV for S on Ta (7−), 0.88 eV for the Ta vacancy (2−, spin 1/2), 0.91 eV for S on Ta (2−, spin 1/2), 2.38 eV for the Ta vacancy (5−), 2.25 eV for K on Ta (4−), 1.74 eV for Ta on K (3−, spin 1/2), 1.90 eV for interstitial Ta (3−), 2.03 eV for K on Ta (3−, spin 1/2), 1.47 eV for K on S (2−, spin 1/2), 1.81 eV for Ta on K (2−), 2.74 eV for Ta on S (3−), 2.08 eV for K on Ta (2−), 2.28 eV for interstitial Ta (2−, spin 1/2), 2.45 eV for Ta on S (2−, spin 1/2), 1.25 eV for interstitial S (−, spin 1/2), 1.53 eV for K on S (−), 1.70 eV for the Ta vacancy (−), 1.91 eV for S on Ta (−), 2.41 eV for Ta on K (−, spin 1/2), 2.44 eV for Ta on S (−), 2.81 eV for K on Ta (−, spin 1/2) and 3.32 eV for interstitial Ta (−). Where a defect costs more at a greater charge, by these energies it never takes that charge with the Fermi level in the gap. For a lower form of S on Ta (7−) there is only a rough estimate from PBEsol, by which it would pin the Fermi level later. Around the K vacancy (−), its 11 nearest S (at first 3.27 to 3.97 Å away) move by under 0.05 Å on average.", "The Ta vacancy (3+), the Ta vacancy (2+), the S vacancy (2+), the S vacancy (+), the S₂ vacancy (4+), the S₂ vacancy (3+), interstitial S (4+), interstitial S (3+), K on Ta (4+), K on Ta (3+), K on S (3+), K on S (2+), S on K (3+), S on K (2+) and S on Ta (3+) are left out, since each doesn't hold that charge here, and takes electrons from the valence band or from distant atoms. The S vacancy (3−), the S₂ vacancy (3−), interstitial S (4−) and interstitial S (3−) are left out, since each doesn't hold that charge here, and gives electrons to the conduction band or to distant atoms. Whether a defect holds a charge was tested only in PBEsol or r²SCAN, so a state that is left out might be held with the Fermi level between r²SCAN's band edge and HSE06's. A hole or an electron in a wide orbital that is made of a band's own states is taken to move with that band's edge from r²SCAN to HSE06. The formation energies above include that change, which is 0.74 eV for interstitial Ta (5+), 0.37 eV for interstitial Ta (2+, spin 1/2) and 0.37 eV for K on Ta (2+, spin 1)."]}, "run_times": {"this_property": ["Our DFT code, r²SCAN single point (56 atoms, 12 k-points): 2.0 min on 16 vCPUs (Intel Xeon).", "Our DFT code, HSE06 single point with band energies (56 atoms, 9 k-points, bands at 3 k-points): 20 min on 32 vCPUs (Intel Xeon).", "Our DFT code, r²SCAN single point with band energies (56 atoms, 20 k-points, bands at 4 k-points): 38 s on 16 vCPUs (Intel Xeon).", "Our DFT code, r²SCAN DFPT Γ-point phonons, permittivity and Born charges with their ground state (56 atoms, 15 k-points, further k-points of its own for the field's response): 9.4 min on 16 vCPUs (Intel Xeon).", "pydefect, finite-size charge corrections, 314 runs: 2 to 4 s each on 4 vCPUs, summing to 13 min.", "Its runs, timed or not, include those on the perfect crystal, and any on an element, but not those behind its hull of competing phases."]}}